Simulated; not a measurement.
{"property": "core-level binding energies and their shifts (XPS)", "surface": "bare NiSi(010), in the setting Pnma, whose b is the shortest axis", "species": "OH (hydroxyl radical), adsorbed whole. Its O is bonded to 1 Si of the surface.", "structure_from": "r²SCAN+rVV10 in our DFT code relaxed it, after a search with a learned potential. It's the lowest structure found in which the adsorbate stays whole, and its reactions, which may lead lower, weren't searched for. In that functional it lies at -4.43 eV from the clean slab and the free adsorbate.", "series": ["Core levels after adsorption of OHx on bare NiSi(010), in the setting Pnma, whose b is the shortest axis, changing the number of H", "Core levels after adsorption of the radicals CH3, NH2, OH and F on bare NiSi(010), in the setting Pnma, whose b is the shortest axis, changing the element", "Core levels after adsorption of OH on bare silicides and aluminides, changing the compound"], "slab": "The slab was cut from the bulk crystal, with 5 atomic layers. The lowest 2 are held at the bulk's places. Here its cell has 40 Ni, 40 Si, O and H in all, on 1.13 nm², which makes 0.89 of the added species per nm². This five-layer slab takes a (1×2) distortion of up to 0.5 Å, which is calculated and not a measured one, and an adsorbate can change it. The clean face is metastable, as a rearranged form of a slab of 80 atoms lies about 0.1 eV lower in r²SCAN+rVV10.", "definition": "A binding energy is the energy that takes one electron out of that atom's core shell, with the other electrons relaxed and the nuclei held, as in the main line of an X-ray photoelectron spectrum (XPS). It counts from the Fermi level. For a shift from a gas, the clean face's work function is added. A shift is this line less the other, so that a positive one is a higher binding energy. Its initial-state part is the change in the depth of the shell's Kohn–Sham level without a hole, and its final-state part is the rest, which is negative where the hole is better screened. Satellites, multiplets and vibrations are left out.", "method": "Plane-wave PAW DFT in VASP 6.6.1, in r²SCAN, RPBE and PBEsol, all on that one structure, with a cutoff of 450 eV, real-space projectors, Gaussian smearing of 0.15 eV, a shifted 3×3 mesh, and the Coulomb kernel cut off across the vacuum. The PAW files are Ni, Si_GW, O and H. Each energy is the difference of two self-consistent total energies, with and without the hole (ΔSCF). The hole is spherical and has no spin, and the rest of the core is frozen. The runs have no spin. The electron goes to the Fermi level. Our own classical correction, for a charge and its mirror image with the calculated dipole, takes out the repulsion of the hole's periodic images. Charges are Bader's, from critic2, and count the hole's own. They're only a rough guide to a shift, since a hole makes its atom's basin swell, and the border between two atoms of one element moves easily. So a species' gain of Bader electrons overstates what the hole draws from the slab, most of all where its atom is bonded to the surface. A bond here is a distance within about 0.4 Å of the sum of two covalent radii.", "scale": "The calculation gives only differences, so each functional is made to match one measured line of each element, which no shift depends on: O 1s at 539.9 eV in H2O gas (as given by Ozaki et al., 2016); Si 2p3/2 at 107.1 eV in SiH4 gas (our estimate from the 107.3 eV that Ozaki et al., 2016 give for Si 2p, which we take for the doublet's centre); Ni 2p3/2 at 852.8 eV from the Fermi level in NiAl (as given by Hsu et al., 1988).", "known_errors": "Our lab check was on faces of metals, clean and with atoms or small molecules. r²SCAN missed 19 measured shifts of the substrate's own top atoms by 0.07 eV on average, or 20% of their mean size (RPBE by 0.06 eV and PBEsol by 0.06 eV), and by 0.1 at most, and had the right sign in 15 of the 15 of 0.2 eV or more. It missed 34 binding energies by 0.20 eV on average, or 0.05% (RPBE by 0.26 eV and PBEsol by 0.27 eV), and by 0.7 at most. In a change of those from one species or surface to another it missed by 0.29 eV, or 23% of the changes' mean size. That met our own marks. It had no case like this one, with such a species on this sort of substrate, so these values' errors may be larger. The scale of Ni is set in a metallic crystal, and carries over to other materials less well. On such scales r²SCAN's binding energies of gases were off from measurements by -0.1 to +0.1 eV for Sn, -1.2 to -0.3 eV for Ti, -1.1 to -0.3 eV for Cr, +0.3 to +0.4 eV for Fe and +0.2 to +0.9 eV for Co (at most 0.3%), and no other element was tested. A distance between such a line and another element's has that error too, and shifts between like compounds should be surer. On the molecules by which we chose the PAW files, r²SCAN's shifts differed on average from those of all-electron PySCF, whose whole core relaxes, by 0.03 eV for O (2%; 8 molecules; 0.05 eV in the final-state part alone), 0.18 eV for Si (7%; 6 molecules; 0.11 eV in the final-state part alone) and 0.08 eV for Ni (8%; 3 molecules; 0.23 eV in the final-state part alone). In tests on Al, Cu or Ru, a line moved by 0.02 eV on average and 0.07 at most with the holes twice as far apart, at the same coverage (6 holes, in PBEsol); by 0.01 eV on average and 0.02 at most with a finer k-mesh (6 holes, in PBEsol); by 0.04 eV on average and 0.14 at most with a cutoff of 600 eV and exact projectors (6 holes, in r²SCAN). At the top of a tall species the holes' distance moved one by 0.11 eV. No thicker slab of a metal was tested. No shift of a surface species from a free molecule was checked against measurements, and such a one also has the error of the face's vacuum level. The lines are for this coverage, and include the field of the species in the other cells. In three PBEsol tests outside metals, a quarter of the coverage moved a line by 0.14 to 0.37 eV, or 14 to 27% of the species' change to the vacuum level. A line also depends on its structure: bonds 0.02 Å shorter moved one molecule's Hf 4f by 0.22 eV.", "substrate": {"about": "Its own lines are of a hole in a supercell of 96 atoms of the bulk crystal, at the slab's calculated lattice. The scales' crystals have lattices of their own, so even a pure metal's line can differ a little from the one that sets its scale.", "binding_energy_eV": {"Ni 2p3/2": {"r²SCAN": 853.74, "RPBE": 853.68, "PBEsol": 853.66}, "Si 2p3/2": {"r²SCAN": 99.57, "RPBE": 99.68, "PBEsol": 99.77}}, "clean_face's_work_function_eV": {"r²SCAN": 4.72, "RPBE": 4.54, "PBEsol": 4.73}, "work_function_with_the_species_in_r²SCAN_eV": 4.83}, "lines": [{"line": "O 1s", "atom": "O1", "which_is": "O in OH, bonded to H, and to Si of the surface", "atoms_like_it_with_itself": 1, "bond_lengths_ang": {"H": [0.96], "surface Si": [1.65]}, "height_over_the_clean_face's_outermost_heavy_atom_ang": 1.7, "binding_energy_eV": {"r²SCAN": 531.48, "RPBE": 531.45, "PBEsol": 531.5}, "shifts": [{"from": "free H2O's O bonded to 2 H", "eV": {"r²SCAN": -3.7, "RPBE": -3.91, "PBEsol": -3.67}, "initial-state_part_in_r²SCAN_eV": 0.47, "final-state_part_in_r²SCAN_eV": -4.17}], "in_r²SCAN": {"bader_charge_without_and_with_the_hole_e": [-1.47, null], "species'_gain_of_bader_electrons_with_the_hole": 0.32, "correction_for_the_hole's_images_already_included_eV": -0.02}}, {"line": "Si 2p3/2", "atom": "Si2", "which_is": "surface Si bonded to 4 Ni and Si, and to O of the species", "atoms_like_it_with_itself": 1, "bond_lengths_ang": {"Ni": [2.26, 2.39, 2.42, 2.46], "Si": [2.5], "species O": [1.65]}, "height_over_the_clean_face's_outermost_heavy_atom_ang": 0.2, "binding_energy_eV": {"r²SCAN": 99.81, "RPBE": 99.87, "PBEsol": 99.97}, "shifts": [{"from": "the substrate's own line", "eV": {"r²SCAN": 0.25, "RPBE": 0.2, "PBEsol": 0.2}, "initial-state_part_in_r²SCAN_eV": -0.02, "final-state_part_in_r²SCAN_eV": 0.27}], "in_r²SCAN": {"bader_charge_without_and_with_the_hole_e": [1.11, 0.44], "correction_for_the_hole's_images_already_included_eV": 0.0}}], "agreement_of_the_functionals": {"shifts_whose_sign_they_agree_on": 2, "shifts_whose_sign_they_disagree_on": 0, "their_mean_span": "0.15 eV, or 7% of the shifts' mean size"}, "clean_face's_top_atoms'_binding_energies_in_r²SCAN_eV": ["Si bonded to 4 Ni and Si, 0.0 Å deep: 98.99", "Si bonded to 5 Ni, 0.0 Å deep: 99.49", "Si bonded to 6 Ni and Si, 1.7 Å deep: 99.35"], "structure": {"about": "In Å, with z along the outward normal. The atoms with lines are numbered, and the rest of the species and the slab's nearest atoms follow.", "cell_ang": [[10.179, 0.0, 0.0], [0.0, 11.095, 0.0], [0.0, 0.0, 19.0]], "atoms": ["O1 0.00 0.00 0.00", "Si2 -0.33 0.54 -1.52", "H 0.03 -0.95 0.13", "Ni -2.02 2.03 -1.71", "Ni -1.89 -0.48 -3.02", "Ni 0.53 2.78 -1.80", "Ni 0.63 -1.08 -3.11", "Si 1.52 1.12 -3.09", "Si 2.22 -2.16 -1.69", "Si -1.03 3.02 -3.39", "Ni 0.51 -3.57 -1.70", "Si -0.30 0.05 -4.88", "Si -2.86 -2.13 -1.65"]}, "run_times": ["the ground state of a slab in VASP, in PBEsol and then RPBE and then r²SCAN (82 atoms): 1,577 s on 16 vCPUs (AMD EPYC).", "a core hole of a slab in VASP, in PBEsol and then RPBE and then r²SCAN, 2 runs (82 atoms): 1,177 to 1,499 s each on 16 vCPUs (AMD EPYC)."]}